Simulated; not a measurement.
{"formula": "Co3Se8", "space_group": "R-3", "property": "band gap", "method": {"name": "HSE06, without phonons or spin–orbit coupling", "program": "dft", "known_error": "In our tests HSE06 and r²SCAN disagreed on which magnets are half-metals, as on Co₂MnSi and Co₂FeSi, and we have no test of one spin's gap against measurement."}, "notes": ["HSE06 exaggerates a metal's splitting of the spins, and can make a half-metal of one that really has no such gap, or no moments.", "The calculation keeps the crystal's symmetry, so it could miss a gap that needs orbitals or charges to order, or atoms to pair.", "The remaining notes are on the crystal's structure and ground state.", "Without a U, r²SCAN can turn an insulating sulfide or selenide with moments into a metal, as r²SCAN did GaV₄S₈ in our tests, though most such metals had no gap in HSE06 either.", "r²SCAN can give a metal moments that are too large, or that the real one lacks, and can choose the wrong order."], "structure": {"cell": {"a": 8.32, "c": 9.986}, "sites": [["Co", "9d", 0.5, 0, 0.5], ["Se", "6c", 0, 0, 0.123], ["Se", "18f", 0.0088, 0.2601, 0.3715]], "relaxed_in": "r²SCAN", "starting_structure": "a calculated one, made by putting other elements into a structure from the Materials Project or the Crystallography Open Database and relaxing it with the learned potential PET-OMat"}, "values": {"band_gap_eV": 0.0, "gap_of_one_spin_eV": 1.59, "sizes_of_the_largest_moments_within_atomic_spheres_μB": {"Co": 0.75, "Se": 0.11}}, "ground_state": {"method": "r²SCAN", "program": "dft", "energy_above_hull_meV_per_atom": 11, "band_gap_eV": 0.0, "magnetic_order": "ferromagnetic"}, "notes_on_the_results": {"notes": ["The valence and conduction bands overlap, by at least 0.25 eV.", "It is a half-metal in HSE06: the minority spin has a gap of 1.59 eV, with the Fermi level about 0.9 eV above the gap's lower edge.", "In r²SCAN it is a half-metal too."]}, "run_times": {"this_property": ["HSE06 single point with band energies, 2 runs (11 atoms, 81 k-points, bands at 11 k-points, spin-polarised): 97 s to 2.1 min each on 16 vCPUs (AMD EPYC).", "PBEsol+U single point, 2 runs (11 atoms, 3×3×3 k-mesh, spin-polarised): 7 to 8 s each on 4 vCPUs (AMD EPYC).", "PBEsol+U search for the lowest filling of the orbitals (11 atoms, 3×3×3 k-mesh, spin-polarised, light settings): 17 s on 4 vCPUs (AMD EPYC).", "Together these used 61 vCPU-minutes."]}}